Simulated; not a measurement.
{"material": "amorphous SiO₂/largely crystalline HfO₂ with an oxide layer of La, at 10.9×10¹⁴ cations/cm²", "family": "thinner and thicker dipole layers between amorphous silica and largely crystalline hafnia", "design": {"dopant": "La", "codopant": null, "share": 50, "cations": 12}, "added_cations_1e14_per_cm2": {"La": 10.88}, "method": "Learned potentials made this structure. NEP89 quenched the two films, and PET-MAD relaxed them, and then, with every mass set to 25 u, melted the middle of the stack at 5000 K, held it at 3200 K for 4.5 ps, cooled it to 1400 K in 9 ps and then to 100 K, and relaxed it. r²SCAN at 500 eV (PAW, Γ point, dipole correction) then relaxed it for up to 12 steps, towards 0.12 eV/Å. Atoms tagged 0 stayed where the potentials put them, and those tagged 2 moved as one body. The undoped stacks' and crystalline oxides' values were calculated beforehand in the DFT code, with the same PAW files. A threshold shift is the vacuum step of a blank, which is the same stack with a layer of HfO₂, less this stack's. The blank's layer has as many cations as this one. What HSE06 adds to the blank is taken from a blank with eight. No cell was tested for whether bonds still join the silica to the hafnia.", "check_against_measurements": "At this dose the method failed its check. With La, Al and Y, mean shifts from the blank were 0.37 V off, where predicting no shift gives 0.29, though the three came out in the measured order. From the stack with no layer, which wasn't the check's zero, they were 0.20 V off. The measured values were interpolated or scaled from other doses, and the other elements and quantities are unchecked at this one. Measured with La alone, in other stacks: −55 mV for each 10¹⁴/cm² (Suarez-Segovia et al., IEEE Electron Device Letters), and −0.35 V from a cap of unknown dose (Sato et al., VLSI Symposium 2008).", "limits": "There is no silicon channel, gate metal or fixed charge, and the layer was put at the interface by hand. The potentials have no explicit long-range electrostatics. PET-MAD's energies favour large dipoles more than r²SCAN's do, so it probably exaggerates differences between layers. The slab's free faces can set its gap. The melt's height is fixed by an assumed volume for each oxide, which the added thickness mostly repeats.", "note": "This is one small glass. Its step scatters from glass to glass by 0.6 to 1.2 V, depending on the layer, so only the mean of many is a prediction. A state's shares are as the DFT code divides it among the atoms, and another division would give other shares.", "zero_of_the_shifts": "The blank only adds HfO₂ to HfO₂, which should shift nothing, yet its vacuum step lies 0.41 ± 0.05 V from that of the stack with no layer, for an unknown cause. So the zero of these shifts is unsure by about that much, and those from the blank were mostly more negative than the measured ones.", "threshold_shift_of_all_cells_V": {"mean": -0.911, "standard_error": 0.063, "cells": 128, "mean_from_the_stack_with_no_layer": -0.501}, "r2SCAN": {"vacuum_step_hafnia_less_silica_eV": -0.198, "slab_gap_eV": 4.248, "highest_filled_state_shares": {"O": 0.95, "Si": 0.01, "Hf": 0.03, "La": 0.02}, "lowest_empty_state_shares": {"O": 0.59, "Si": 0.16, "Hf": 0.01, "La": 0.25}, "threshold_shift_V": -2.053, "largest_force_left_eV_per_angstrom": 0.083, "dopants": {"La": {"effective_coordination_number": 5.8, "oxygen_bond_angstrom": 2.451, "share_of_its_oxygens_on_Si": 0.48, "share_of_its_oxygens_on_Hf": 0.45}}, "Si_O_Si_bridges": 40, "oxygens_on_one_Si": 16, "O_O_bonds": 0}, "structure_from_the_learned_potentials": {"cell_angstrom": [10.5, 10.5, 31.0], "elements": "O O O O O Si Si Si Si O Si Si O O O O O O O O Si Si O O Si Si O O O O Si O O Si Si O O Si O O Si Si Si Si O Si O O O O O O Si Si O O O Si O O O O O Si O O O O O Si O O Hf O Hf Hf Hf Hf O O O O O O O O O O O Hf O O O O O O O O O O O O O O Hf Hf Hf O O O O O Hf Hf Hf O O O O O Hf Hf Hf Hf Hf Hf O Hf O Hf Hf O O O O O Hf Hf O O Hf O O O La O O La La La La La O La La O O La O La O O O O O O O O O La O O La O", "tags": "011010011110010011100101011000111100001111111011100001110000000000111001221111211121211221222121121212211212212121211212122122221122111121222112111111111111111111111111111111", "positions_angstrom": [[1.5, 6.109, 8.756], [9.308, 0.255, 9.908], [9.037, 8.856, 11.831], [9.453, 1.032, 5.429], [0.502, 7.046, 18.13], [4.208, 8.184, 6.434], [9.647, 2.476, 6.224], [7.474, 6.351, 16.142], [4.722, 0.605, 12.723], [2.643, 7.779, 12.623], [7.091, 3.623, 9.53], [3.072, 6.487, 8.623], [7.533, 4.379, 8.126], [8.359, 3.891, 10.566], [8.498, 3.562, 5.811], [2.8, 2.696, 7.748], [2.188, 1.49, 10.017], [0.792, 10.322, 11.587], [4.92, 6.231, 12.202], [9.347, 2.106, 7.787], [7.524, 4.675, 6.539], [8.816, 5.416, 11.069], [7.769, 8.031, 7.868], [5.01, 2.021, 13.448], [6.704, 9.218, 7.898], [0.18, 7.004, 9.096], [7.384, 6.178, 11.457], [3.265, 4.152, 5.664], [8.193, 6.123, 6.155], [9.105, 8.671, 5.628], [1.728, 1.156, 11.532], [2.147, 8.13, 19.797], [9.387, 0.877, 13.827], [9.25, 10.313, 15.016], [9.963, 10.041, 5.941], [0.976, 9.902, 5.421], [5.645, 8.907, 6.713], [2.952, 1.328, 8.613], [7.804, 9.513, 14.963], [3.112, 0.662, 12.348], [6.062, 5.208, 11.708], [3.285, 6.493, 11.862], [10.057, 9.557, 10.813], [5.945, 3.228, 14.138], [6.71, 2.022, 9.516], [2.338, 2.895, 6.192], [10.449, 9.174, 14.962], [3.447, 6.64, 10.214], [9.597, 6.101, 9.873], [3.351, 7.867, 7.788], [0.69, 3.065, 6.06], [9.98, 10.101, 7.563], [4.397, 5.188, 6.302], [5.803, 0.624, 9.753], [6.122, 9.519, 9.421], [6.485, 4.122, 12.843], [5.934, 4.643, 6.099], [2.359, 10.478, 6.036], [3.961, 5.355, 7.871], [3.424, 9.337, 5.614], [2.252, 0.192, 7.669], [2.692, 1.472, 5.442], [4.458, 0.77, 8.877], [8.807, 7.499, 6.761], [10.143, 7.243, 7.624], [4.354, 6.725, 5.688], [0.321, 8.405, 9.901], [5.855, 4.414, 10.286], [5.603, 0.546, 11.362], [9.003, 0.622, 8.344], [7.481, 0.161, 7.915], [2.439, 5.272, 12.516], [4.143, 5.002, 25.15], [5.293, 3.251, 25.575], [8.485, 8.513, 21.496], [5.723, 3.225, 20.227], [0.505, 6.675, 20.222], [0.61, 10.272, 20.229], [0.043, 3.26, 25.579], [2.069, 10.251, 21.751], [4.281, 6.644, 21.529], [4.254, 3.327, 21.725], [2.851, 3.258, 25.525], [9.325, 0.494, 16.526], [5.613, 5.002, 23.761], [9.56, 6.742, 21.682], [9.989, 8.545, 19.985], [5.612, 8.504, 23.758], [0.039, 10.259, 25.574], [6.128, 10.385, 19.864], [8.097, 10.258, 25.524], [8.139, 8.508, 23.567], [5.614, 1.505, 23.756], [4.692, 1.273, 20.357], [2.848, 10.255, 25.521], [9.655, 10.236, 21.804], [1.7, 3.247, 21.845], [2.892, 1.51, 23.566], [2.417, 3.725, 16.581], [2.89, 8.509, 23.562], [9.509, 3.272, 21.589], [5.29, 10.254, 25.571], [5.288, 6.752, 25.573], [7.073, 6.814, 21.854], [2.298, 8.086, 17.586], [1.478, 10.26, 24.048], [3.057, 1.681, 21.439], [8.141, 5.006, 23.569], [0.039, 6.756, 25.575], [3.159, 9.537, 16.45], [8.096, 6.761, 25.524], [1.728, 4.953, 19.838], [6.731, 3.254, 24.049], [8.474, 1.482, 21.49], [1.481, 3.261, 24.05], [4.724, 9.024, 20.367], [7.45, 8.741, 19.754], [8.143, 1.51, 23.568], [7.032, 10.321, 21.834], [8.1, 3.258, 25.526], [3.134, 4.985, 21.346], [4.14, 8.503, 25.147], [9.391, 8.507, 25.152], [8.34, 5.03, 21.426], [6.727, 6.754, 24.05], [9.394, 5.006, 25.153], [2.846, 6.759, 25.517], [4.146, 1.504, 25.15], [1.752, 6.713, 21.909], [0.357, 3.284, 20.068], [6.729, 10.255, 24.049], [0.362, 8.509, 23.762], [4.413, 4.787, 19.671], [6.995, 3.201, 21.942], [9.736, 5.074, 19.798], [5.614, 2.918, 18.148], [9.394, 1.509, 25.153], [3.218, 8.311, 21.464], [0.364, 1.513, 23.762], [2.892, 5.004, 23.564], [1.476, 6.758, 24.046], [7.253, 2.656, 14.86], [7.04, 4.813, 19.925], [0.362, 5.008, 23.76], [9.205, 8.643, 17.668], [4.793, 4.005, 14.926], [1.885, 1.635, 19.767], [2.568, 3.315, 14.167], [7.6, 2.293, 17.364], [5.531, 8.978, 16.316], [7.093, 8.409, 13.043], [0.394, 5.042, 16.951], [4.13, 7.242, 17.726], [5.832, 6.85, 19.71], [4.487, 4.695, 17.198], [6.989, 4.9, 16.651], [7.106, 7.451, 17.355], [9.416, 3.008, 13.335], [6.353, 10.452, 17.831], [1.414, 1.421, 17.204], [6.64, 7.002, 14.856], [0.941, 9.828, 18.198], [10.393, 3.066, 18.022], [1.808, 7.072, 15.82], [9.9, 1.342, 19.94], [9.635, 5.305, 12.415], [9.098, 6.492, 15.948], [0.398, 4.325, 14.615], [7.28, 1.675, 19.826], [0.646, 6.548, 13.814], [1.949, 1.252, 14.997], [1.077, 2.385, 12.3], [2.194, 9.596, 14.304], [5.013, 9.83, 13.662]]}, "structure_after_r2SCAN": {"cell_angstrom": [10.5, 10.5, 31.0], "elements": "O O O O O Si Si Si Si O Si Si O O O O O O O O Si Si O O Si Si O O O O Si O O Si Si O O Si O O Si Si Si Si O Si O O O O O O Si Si O O O Si O O O O O Si O O O O O Si O O Hf O Hf Hf Hf Hf O O O O O O O O O O O Hf O O O O O O O O O O O O O O Hf Hf Hf O O O O O Hf Hf Hf O O O O O Hf Hf Hf Hf Hf Hf O Hf O Hf Hf O O O O O Hf Hf O O Hf O O O La O O La La La La La O La La O O La O La O O O O O O O O O La O O La O", "tags": "011010011110010011100101011000111100001111111011100001110000000000111001221111211121211221222121121212211212212121211212122122221122111121222112111111111111111111111111111111", "positions_angstrom": [[1.5, 6.109, 8.756], [9.326, 0.252, 9.897], [9.126, 8.782, 11.738], [9.453, 1.032, 5.429], [0.89, 7.032, 17.878], [4.208, 8.184, 6.434], [9.647, 2.476, 6.224], [7.792, 6.352, 15.856], [4.806, 0.629, 12.628], [2.724, 7.847, 12.481], [7.094, 3.615, 9.513], [3.072, 6.487, 8.623], [7.533, 4.379, 8.126], [8.38, 3.901, 10.512], [8.498, 3.562, 5.811], [2.8, 2.696, 7.748], [2.146, 1.519, 9.963], [0.862, 10.322, 11.542], [4.942, 6.207, 12.166], [9.347, 2.106, 7.787], [7.524, 4.675, 6.539], [8.802, 5.436, 11.006], [7.769, 8.031, 7.868], [5.08, 2.06, 13.311], [6.704, 9.218, 7.898], [0.204, 7.026, 9.086], [7.359, 6.21, 11.279], [3.265, 4.152, 5.664], [8.193, 6.123, 6.155], [9.105, 8.671, 5.628], [1.786, 1.157, 11.494], [2.5, 8.249, 19.543], [9.453, 0.852, 13.482], [9.397, 10.285, 14.669], [9.963, 10.041, 5.941], [0.976, 9.902, 5.421], [5.645, 8.907, 6.713], [2.952, 1.328, 8.613], [7.94, 9.502, 14.688], [3.226, 0.666, 12.18], [6.08, 5.215, 11.62], [3.322, 6.519, 11.799], [10.133, 9.565, 10.775], [6.082, 3.22, 13.972], [6.732, 2.021, 9.45], [2.338, 2.895, 6.192], [10.579, 9.14, 14.568], [3.52, 6.659, 10.164], [9.612, 6.134, 9.842], [3.351, 7.867, 7.788], [0.69, 3.065, 6.06], [9.98, 10.101, 7.563], [4.397, 5.188, 6.302], [5.832, 0.625, 9.708], [6.108, 9.499, 9.399], [6.616, 4.128, 12.696], [5.934, 4.643, 6.099], [2.359, 10.478, 6.036], [3.961, 5.355, 7.871], [3.424, 9.337, 5.614], [2.252, 0.192, 7.669], [2.692, 1.472, 5.442], [4.458, 0.77, 8.877], [8.807, 7.499, 6.761], [10.143, 7.243, 7.624], [4.354, 6.725, 5.688], [0.402, 8.44, 9.837], [5.829, 4.388, 10.224], [5.752, 0.539, 11.316], [9.003, 0.622, 8.344], [7.481, 0.161, 7.915], [2.436, 5.32, 12.399], [4.638, 4.984, 24.836], [5.788, 3.233, 25.261], [8.919, 8.483, 21.186], [6.166, 3.214, 19.942], [0.934, 6.665, 19.947], [1.054, 10.198, 19.96], [0.538, 3.242, 25.265], [2.534, 10.244, 21.47], [4.723, 6.647, 21.211], [4.701, 3.317, 21.426], [3.346, 3.24, 25.212], [9.562, 0.459, 16.178], [6.108, 4.984, 23.447], [10.016, 6.71, 21.403], [10.39, 8.51, 19.706], [6.107, 8.486, 23.445], [0.534, 10.241, 25.26], [6.574, 10.374, 19.576], [8.592, 10.24, 25.211], [8.634, 8.49, 23.253], [6.109, 1.487, 23.442], [5.165, 1.254, 20.108], [3.343, 10.237, 25.208], [10.128, 10.195, 21.519], [2.159, 3.233, 21.536], [3.387, 1.492, 23.253], [2.656, 3.781, 16.389], [3.385, 8.491, 23.248], [9.972, 3.254, 21.298], [5.785, 10.236, 25.258], [5.783, 6.734, 25.26], [7.533, 6.796, 21.532], [2.635, 8.13, 17.33], [1.973, 10.242, 23.735], [3.509, 1.665, 21.131], [8.636, 4.988, 23.256], [0.534, 6.738, 25.261], [3.496, 9.645, 16.302], [8.591, 6.743, 25.211], [2.167, 4.935, 19.53], [7.227, 3.236, 23.735], [8.943, 1.454, 21.182], [1.976, 3.243, 23.737], [5.155, 9.015, 20.036], [7.884, 8.728, 19.43], [8.638, 1.492, 23.254], [7.509, 10.294, 21.524], [8.595, 3.24, 25.212], [3.584, 4.976, 21.041], [4.636, 8.485, 24.834], [9.886, 8.489, 24.839], [8.789, 5.005, 21.111], [7.222, 6.736, 23.736], [9.889, 4.988, 24.84], [3.342, 6.741, 25.204], [4.641, 1.486, 24.836], [2.221, 6.705, 21.593], [0.801, 3.252, 19.802], [7.224, 10.237, 23.735], [0.857, 8.491, 23.449], [4.863, 4.787, 19.405], [7.469, 3.184, 21.631], [10.186, 5.053, 19.499], [5.968, 2.91, 17.884], [9.89, 1.491, 24.84], [3.671, 8.314, 21.16], [0.859, 1.495, 23.449], [3.387, 4.986, 23.251], [1.972, 6.74, 23.732], [7.374, 2.581, 14.654], [7.501, 4.783, 19.601], [0.857, 4.99, 23.447], [9.536, 8.666, 17.371], [4.977, 4.073, 14.742], [2.34, 1.614, 19.461], [2.698, 3.409, 13.995], [7.97, 2.288, 17.082], [5.816, 9.021, 16.102], [7.13, 8.4, 12.811], [0.613, 5.011, 16.801], [4.436, 7.219, 17.447], [6.275, 6.836, 19.405], [4.761, 4.68, 16.995], [7.444, 4.859, 16.34], [7.402, 7.423, 17.075], [9.517, 3.032, 13.22], [6.75, 10.454, 17.557], [1.73, 1.41, 16.958], [6.928, 6.935, 14.568], [1.223, 9.81, 17.883], [10.659, 3.012, 17.769], [2.06, 7.336, 15.524], [10.375, 1.306, 19.679], [9.579, 5.37, 12.374], [9.417, 6.604, 15.677], [0.511, 4.345, 14.494], [7.735, 1.658, 19.521], [0.608, 6.667, 13.72], [2.13, 1.284, 14.761], [1.171, 2.422, 12.222], [2.424, 9.554, 14.173], [5.082, 9.847, 13.557]]}, "run_times": ["melt and quench of 2 cells with the learned potential PET-MAD, 64 runs (174 atoms): 2,395 to 6,739 s each on 4 vCPUs (AMD EPYC, Intel Xeon).", "r²SCAN relaxation, 128 runs (174 atoms): 139 to 1,175 s each on 16 vCPUs (AMD EPYC, Intel Xeon).", "HSE06 single point, 4 runs (174 atoms): 492 to 1,382 s each on 16 vCPUs (AMD EPYC, Intel Xeon)."]}